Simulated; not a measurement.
{"formula": "Fe3Ni4Rh", "space_group": "Pmma", "property": "plasma frequency and Fermi velocity", "method": {"name": "r²SCAN", "program": "The DFT code and BoltzTraP2 26.3.1", "known_error": "In our tests on 28 metals, its plasma frequencies missed the measured ones by 13% in the median and were mostly too high, most of all in the magnets Fe and FeSn, at 1.7 and 2.6 times the measured."}, "notes": ["BoltzTraP2 interpolated the bands from 3432 irreducible k-points. The sums over the Fermi surface are at 300 K, without spin–orbit coupling. The plasma frequency is Drude's, unscreened. All electrons are taken to have one mean free path λ, which isn't calculated. Correlations that make electrons heavier are left out.", "These are the figures of the magnetic order that is given, and can change much with that order.", "The remaining notes are on the crystal's structure and ground state.", "r²SCAN puts the magnetic metals Cr, Fe and Co too low in energy beside many of their compounds, so one that has been made can seem unstable, most of all where that element is among its competing phases.", "r²SCAN can give a metal moments that are too large, or that the real one lacks, and can choose the wrong order."], "caution": "The crystal's structure or ground state is in some doubt; see the notes after the results.", "structure": {"cell": {"a": 8.304, "b": 5.057, "c": 4.396}, "sites": [["Fe", "2a", 0, 0, 0], ["Fe", "2e", 0.25, 0, 0.3405], ["Fe", "2f", 0.25, 0.5, 0.335], ["Ni", "4h", 0, 0.2473, 0.5], ["Ni", "4k", 0.25, 0.249, 0.8285], ["Rh", "2b", 0, 0.5, 0]], "relaxed_in": "r²SCAN", "starting_structure": "a calculated one from the Alexandria database"}, "values": {"plasma_frequency_eV": 4.82, "rms_fermi_velocity_1e5_m_per_s": 3.86, "resistivity_times_mean_free_path_1e-16_ohm_m2": 11.6, "lowest_plasma_frequency_eV": 4.65, "highest_plasma_frequency_eV": 4.92, "resistivity_times_mean_free_path_along_best_axis_1e-16_ohm_m2": 10.4, "resistivity_times_mean_free_path_along_worst_axis_1e-16_ohm_m2": 12.7, "spin_polarisation_of_current_percent": 72}, "ground_state": {"method": "r²SCAN", "program": "dft", "energy_above_hull_meV_per_atom": 62, "magnetic_order": "ferromagnetic"}, "notes_on_the_results": {"notes": ["The plasma frequency is 4.92 eV along c, 4.88 along b and 4.65 along a, with a root mean square of 4.82.", "The resistivity times λ is 10.4 × 10⁻¹⁶ Ω m² along c, 11.8 along b and 12.7 along a, with a harmonic mean of 11.6.", "The mean plasma frequency is 4.47 eV for the majority spin and 1.80 eV for the minority spin, which add in squares. In these sums the two spins have 0.14 and 0.54 states per eV and atom, with root-mean-square velocities of 7.84 and 1.62 × 10⁵ m/s. With one relaxation time, the current's spin polarisation is 72%, in favour of the majority spin.", "The remaining notes are on the crystal's structure and ground state.", "The ground state leaves out spin–orbit coupling, which is strong on Rh, and can change or remove the moments, and with them the order and any gap."]}, "run_times": {"this_property": ["r²SCAN single point with band energies, 33 runs (16 atoms, 448 k-points, spin-polarised): from 28 s (bands at 160 k-points) to 2.0 min (bands at 229 k-points) on 16 vCPUs, summing to 38 min.", "BoltzTraP2, band interpolation and Boltzmann transport, 4 runs (16 atoms): from 18 s (19 bands, 80 irreducible k-points) to 38 s (20 bands, 1,254 irreducible k-points) on 4 vCPUs (AMD EPYC), summing to 1.9 min.", "BoltzTraP2, band interpolation and Boltzmann transport (16 atoms, 20 bands, 3,432 irreducible k-points): 58 s on 32 vCPUs (Intel Xeon).", "Together these used 11 vCPU-hours."]}}